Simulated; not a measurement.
{"formula": "Hg3PuO2F6", "space_group": "Cmmm", "property": "orbital make-up of the electronic states", "method": {"name": "r²SCAN+rVV10, with Löwdin's projections of the states", "program": "our DFT code", "known_error": "In our tests on 61 crystals, our DFT code and VASP agreed within 0.05 eV on a centre and 1 point on a share nine times in ten, but another choice of orbitals often changes a share by 10 to 60% of itself, and typically moves a centre by 0.1 eV, or by 0.3 for an early metal's d and 0.7 for a metal's p."}, "notes": ["Our DFT code projects the states on free atoms' orbitals, made orthogonal by Löwdin's method, and our own script averages over energy, so counts and shares are approximate.", "A shell's centre is the mean energy of the middle 80% of its filled states, over all its element's atoms, and its marks are the means around their 10% and 90% points. Its count includes its share of the bonds, so a formally empty shell has one too.", "What a shell has below the lowest energy that is counted, as in the 2s bands of N, O and F, is left out, so its count can be short.", "Energies are from the valence-band top, and states are counted down to −12 eV, or −17 for Hg 5d. A shell may have gaps between its marks, so its centre is a mean and needn't be a level. Weight in a distant band can pull a mark far out, and the centre too.", "In reality the 5f states of Pu are much changed by spin–orbit coupling and by correlation, which are left out, so their figures are only a rough guide.", "The shares of the highest filled and the lowest empty state are means over any states that are degenerate with them. Those within 0.3 eV can differ, since a flatter band nearby can outweigh that state.", "The rest of the states lies in shells that aren't named, such as most elements' outer s, or in no orbital, as between the atoms. At the lowest empty state it is so large that the named shells are a poor description. Most metals' empty p shells aren't projected on, so their neighbours' counts and shares take in part of that weight.", "The d shell of Pu is wide enough to take in part of the neighbours' states, so its weight in the filled states can be too high.", "These states are calculated without spin–orbit coupling, which would split Hg 5d.", "The remaining notes are on the crystal's structure and ground state.", "A partly filled 5f shell has several states in r²SCAN, and a calculation can end in one that is up to 0.1 eV per atom above the lowest, with another gap and another ranking of the magnetic orders.", "r²SCAN puts the filled 5f levels of plutonium too high and the empty ones too low, so the real gap may be much wider than r²SCAN's, as it was by 1.5 to 2 eV in our tests of three dioxides.", "With spin–orbit coupling a gap in r²SCAN+rVV10 is usually too narrow, so it needn't be nearer the real one than the gap without.", "r²SCAN+rVV10 can choose the wrong magnetic order, or give one to a crystal that really has none."], "caution": "The crystal's structure or ground state is in some doubt; see the notes after the results.", "structure": {"cell": {"a": 7.302, "b": 12.142, "c": 4.108}, "sites": [["Hg", "2a", 0, 0, 0], ["Hg", "4e", 0.25, 0.25, 0], ["Pu", "2c", 0.5, 0, 0.5], ["O", "4i", 0, 0.1655, 0], ["F", "4i", 0, 0.4028, 0], ["F", "8q", 0.2257, 0.3845, 0.5]], "relaxed_in": "r²SCAN+rVV10", "starting_structure": "a calculated one from the Alexandria database"}, "values": {"filled_shells": {"Hg 5d": {"electrons_per_atom": 9.8, "centre_eV": -5.09, "lower_mark_eV": -6.5, "upper_mark_eV": -2.8}, "Pu 6d": {"electrons_per_atom": 1.2, "centre_eV": -4.89, "lower_mark_eV": -6.0, "upper_mark_eV": -3.3}, "Pu 5f": {"electrons_per_atom": 4.7, "centre_eV": -1.25, "lower_mark_eV": -4.0, "upper_mark_eV": -0.2}, "O 2p": {"electrons_per_atom": 5.1, "centre_eV": -2.69, "lower_mark_eV": -6.9, "upper_mark_eV": -0.4}, "F 2p": {"electrons_per_atom": 5.5, "centre_eV": -3.8, "lower_mark_eV": -5.5, "upper_mark_eV": -2.4}}, "shares_within_0.3_eV_of_the_valence_band_top_percent": {"Pu 5f": 44, "O 2p": 34, "F 2p": 13, "Hg 5d": 8, "the rest": 2}, "shares_within_0.3_eV_of_the_conduction_band_bottom_percent": {"Pu 5f": 90, "F 2p": 5, "the rest": 5}, "shares_of_the_highest_filled_state_percent": {"O 2p": 83, "Hg 5d": 16, "the rest": 1}, "shares_of_the_lowest_empty_state_percent": {"Hg 5d": 8, "F 2p": 2, "O 2p": 2, "the rest": 87}, "other_spins_edge_below_the_valence_band_top_eV": 0.0, "other_spins_edge_above_the_conduction_band_bottom_eV": 0.03, "top_and_bottom_have_opposite_spins": false}, "ground_state": {"method": "r²SCAN+rVV10", "program": "our DFT code", "energy_above_hull_meV_per_atom": 0, "magnetic_order": "ferromagnetic", "kind_of_order_is_decided_in_this_method": false}, "notes_on_the_results": {"notes": ["The remaining notes are on the crystal's structure and ground state.", "The crystal's relaxation began in space group C2/m with 12 atoms in the primitive cell, and ended within 0.03 Å of the higher symmetry of space group Cmmm.", "The crystal's strongest bonds, judged by their lengths, formed layers before its relaxation, and now form a three-dimensional network.", "The ground state's moments on plutonium are the spins alone, without the orbital moments that spin–orbit coupling brings. The real moments on plutonium, and their order, may be quite different, or they may vanish.", "The magnetic order is undecided, since the lowest states are too close to rank with confidence."]}, "run_times": {"this_property": ["Our DFT code, r²SCAN+rVV10 single point with density of states (12 atoms, 96 k-points, 1,134-point k-mesh for the density of states, spin-polarised): 1.8 min on 16 vCPUs (Intel Xeon)."]}}